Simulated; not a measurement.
{"defect": "a dangling bond on C, backed by three Si", "passivant": "Br", "place": "1.0 Å into the 4H-SiC from interface 2, the C face, (000-1), of 4H-SiC under SiO₂", "stack": "SiO₂ on the polar faces of 4H-SiC", "series": ["one dangling bond's passivants (at H185, a dangling bond on C, backed by three Si) in a stack of SiO₂ on the polar faces of 4H-SiC, by the passivant", "Br on the dangling bonds in a stack of SiO₂ on the polar faces of 4H-SiC"], "model": "The clean cell has 282 atoms and is 11.1 × 11.1 Å in the plane. It repeats 15 Å of 4H-SiC and 11 Å of amorphous SiO₂, with no vacuum. In the plane the 4H-SiC has r²SCAN's lattice constant (a = 3.078 Å). The film is one small, fully bonded network of about 2.2 g/cm³, which stands in for the glass. Interface 1 has 11 Si–O bonds to the film, with one C adatom on three Si. Interface 2 has eight C–Si and three C–O bonds to the film. The cell is one of 48 networks that were annealed by switching bonds under a model of springs, with eight H atoms on chosen sorts of site. The learned potential PET-MAD relaxed the lowest, and r²SCAN chose among eight for a low energy, a clean gap, a small field in the channel and a usual density. The cell was aged until 47 anneals and pushes with PET-MAD proposed nothing that r²SCAN put 0.01 eV lower. r²SCAN then relaxed its atoms and its period. A real interface has many local structures, and this is only one.", "method": "Plane-wave PAW DFT in our DFT code, with waves that fade out about a cutoff of 510 eV and end at 561, the one k-point (¼, ¼, ¼) and 0.01 eV of Gaussian smearing. The meta-GGA r²SCAN and the screened hybrid HSE06 each relaxed all the atoms, at a fixed lattice. The learned potential PET-MAD, which knows no charge, relaxed 12 starts of the bare defect and 40 with the passivant, and proposed their forms. Rough neutral single points, and then the relaxed states' orbitals, suggested which charges could be stable with the Fermi level between about -1.6 and 4.7 eV on HSE06's scale below. No charge past ±4 was tried, nor past ±2 in a cell that differs from the clean one only by an O atom or an added H. r²SCAN relaxed the likeliest forms, and any that were built by rule, with the charge +1, 0 or −1 when bare and +2, +1 or 0 with the passivant. In each charge that the passivated one held, it also relaxed any new form among the lowest two that another learned potential found from those forms and 32 or more distortions. For the passivated defect that search had two rounds, whose starts and forms are counted together, repeats included. The second had more and other distortions, and handed up to twice as many forms to r²SCAN. HSE06 relaxed the lowest of them, and further starts. Each charge's lowest state was then solved again with a free spin and a search for lower electronic states. A charge counts only if it stays at the defect, and its periodic images are removed by this study's own solution of Komsa and Pasquarello's model for layered dielectrics. The single points are only of the charges that HSE06 holds. So small a cell can't show a shallow level. A layer's band edges are calculated apart, in the same functional on a k-mesh, and lined up by the potential at its inner atoms. They are the bulk material's, and lack a thin layer's confinement, though a monolayer's are those of the lone sheet. A crystal's have r²SCAN's shift from spin–orbit coupling, which nothing else has, and a glass's lie in the tails of its bands. No energy has vibrations or temperature.", "known_errors": "Against 10 measured activation energies of H₂'s reaction with dangling bonds and of the H's loss, with zero-point terms, HSE06 was 0.35 eV off on average (16% of their size). That missed our marks, but beat predicting no change between like cases. The others' mean misses were: HISS 0.36 eV (17%), r²SCAN 0.39 eV (18%). At the Si and Ge of a channel, its barriers counted from H₂ in the gas were on average 0.33 eV too low (21%), and its energies to free an H atom 0.48 eV too high (18%). Some of the measured barriers count from H₂ dissolved in the oxide, which could move that first error by 0.1 eV (6%) either way. Those are all in Si, SiGe, SiC or SiO₂, and no other material's, passivant's or step's energy was checked. r²SCAN's anharmonic X–H stretches were on average 2.6% from 12 measured ones, some of them on free surfaces. That failed our check, as it did no better between like cases than predicting no change. Against 10 measured levels of dangling bonds at Si and SiC under SiO₂, HSE06 was 0.58 eV off on average (28% of the gap). That failed our check, as it did no better between like cases than predicting no change. On Si its +1/0 levels were on average 0.31 eV too low (28%), and its 0/−1 levels 0.13 eV too high (12%). On SiC those of a C adatom over a second-layer C, which may not be the measured centre, were 2.01 eV too high (62%). On the hollow site, which was tried afterwards, its +1/0 level was 0.43 eV too low (13%), and its 0/−1 level 0.92 eV too high (28%). Against 46 measured levels of main-group defects in bulk crystals, placed in the middle of such stacks' channels, HSE06 gave a value for 43, and was 0.13 eV off on average (7% of the gap). That missed our marks, but beat predicting no change between like cases. Against 24 measured levels of transition metals placed likewise, HSE06 was 0.18 eV off on average (13% of the gap). That passed our check. Against 9 measured levels in insulators, which are less surely assigned, HSE06 gave a value for 7, and was 0.54 eV off on average (8% of the insulator's calculated gap), mostly too low. That missed our marks, but beat predicting no change between like cases. Against 36 measured valence offsets at insulators, HSE06 was 0.73 eV off on average (36% of their size), mostly too low. That missed our marks, but beat predicting no change between like cases. HSE06's isotropic hyperfine couplings were a median of 22% from 9 measured ones. That missed our marks, but beat predicting no change between like cases. This stack's HSE06 barrier for holes from 4H-SiC into amorphous SiO₂, at its (0001) face, is 0.64 eV (23%) under the median of 4 laboratories' measurements, which span 1.1 eV. This stack's HSE06 barrier for electrons from the valence edge of 4H-SiC into amorphous SiO₂, at its (0001) face, is 0.72 eV (12%) under one laboratory's measurement. A 4×4 k-mesh moved r²SCAN's formation energies of seven defects by up to 0.03 eV (about 1%) in a stack on Si that is 12 Å wide, and a Si vacancy's by 0.18 eV (about 5%) in one of 11 Å. The search for forms had one round unless the method says two, and it can miss a lower one, above all in a glass. After one round, a harder search put some charge over 0.1 eV lower in r²SCAN in 18 of 70 random defects, by 0.55 eV on average (19% of those formation energies) and up to 1.3. After two, a third round did so in 8 of 50 others, by 0.47 eV on average (23% of those formation energies) and up to 1.0. A state with fewer than two unpaired electrons had our DFT code's light search for lower electronic states, and its standard one lowered none of 180 such states. In 139 defects, VASP's r²SCAN levels on the same structures differed by 0.02 eV on average (0.8% of the first layer's HSE06 gap). In 73 cases drawn at random, a wider search from another seed found a passivated form over 0.1 eV lower in r²SCAN for 21, by up to 3.44 eV (74% of its binding energy). In 69 cases, VASP's r²SCAN binding energy on the same structures differed by 0.03 eV on average (0.5%).", "notes": ["The stack was built round an H atom at this site, so a larger passivant may have less room than one that was there as the insulator grew.", "In each charge the search preferred forms in which the passivant stays as a cap on that atom. One with other bonds can be lower.", "Bare: At a level outside the gap of 4H-SiC, one of the two charges would in time give its carrier to those bands. It stays at the defect here, since this thin cell's gap is wider or its own atoms hold it.", "With the passivant: Other charges were tried only in r²SCAN, which gave none that HSE06 took up. This cell can't show a shallow level."], "conventions": "Edges, levels and orbitals count from each functional's own valence edge of 4H-SiC, where that layer comes nearest to the bare defect. A built-in field makes that edge vary with depth, which moves any energy that changes the charge. A binding energy is what it takes to remove the passivant, and a reaction energy is negative where passivation gives energy off. An energy at an edge or at mid-gap has the Fermi level there in 4H-SiC, and each defect in its lowest held charge. Atoms keep their numbers in the clean stack, added ones follow those, and z runs across the layers. Each near atom is at its periodic image nearest the defect, so a bond may cross the cell's edge. An IAO charge is an atom's charge in our DFT code's intrinsic atomic orbitals.", "band_edges_eV": {"HSE06": {"4H-SiC": {"valence": 0.0, "conduction": 3.13}, "amorphous SiO₂": {"valence": -2.36, "conduction": 5.11}}, "HISS": {"4H-SiC": {"valence": 0.0, "conduction": 3.67}, "amorphous SiO₂": {"valence": -2.67, "conduction": 5.87}}, "TASK": {"4H-SiC": {"valence": 0.0, "conduction": 2.96}, "amorphous SiO₂": {"valence": -2.12, "conduction": 6.38}}, "r²SCAN": {"4H-SiC": {"valence": 0.0, "conduction": 2.6}, "amorphous SiO₂": {"valence": -1.92, "conduction": 4.44}}, "G₀W₀ from HSE06, in the bulk crystal, on HSE06's scale, with no like correction to the defect's levels": {"known_error": "G₀W₀'s edges aren't shown to be better than the hybrids'. It has no vertex terms or vibrations, its gap of Si is 1.41 eV, or 26% over the 1.12 measured at room temperature, and a start from r²SCAN made seven crystals' gaps 6 to 15% narrower.", "4H-SiC": {"valence": -0.68, "conduction": 3.01}}}, "binding_energy_eV": {"against a free Br atom": {"with both in charge 0": {"HSE06": 0.56, "HISS": 0.52, "r²SCAN": 0.64}, "at the valence edge": {"HSE06": 0.56, "HISS": 0.52, "r²SCAN": 0.64}, "at mid-gap": {"HSE06": 0.56, "HISS": 0.52, "r²SCAN": 0.64}, "at the conduction edge": {"HSE06": -0.81, "HISS": -0.96, "r²SCAN": -0.6}}}, "reaction_energy_at_mid-gap_eV": {"exchanging atoms with Br₂ molecules": {"HSE06": 0.58, "HISS": 0.54, "r²SCAN": 0.51}, "from HBr, giving off 1/2 H₂": {"HSE06": 1.12, "HISS": 1.1, "r²SCAN": 1.04}}, "effect on the gap of 4H-SiC": {"bare, it has a deep level in the gap; with the passivant, it is neutral across the gap": ["HSE06", "HISS", "r²SCAN"]}, "lowest_held_charges_as_the_Fermi_level_rises_through_that_gap": {"bare": {"HSE06": ["0", "−1"], "HISS": ["0", "−1"], "TASK": ["0", "−1"], "r²SCAN": ["0", "−1"]}, "passivated": {"HSE06": ["0"], "HISS": ["0"], "r²SCAN": ["0"]}}, "charge_transition_levels_eV": {"bare": {"+1/0": {"HSE06": -0.19, "HISS": -0.16, "TASK": -0.34}, "0/−1": {"HSE06": 1.77, "HISS": 2.2, "TASK": 1.34, "r²SCAN": 1.37}}, "passivated": "No deep level was found."}, "agreement_of_the_functionals": {"spread_of_the_binding_energy_at_mid-gap": "0.12 eV, or 21% of HSE06's binding energy", "all_give_the_reaction_with_the_elements_one_sign": true, "all_give_one_effect_on_the_gap": true}, "bare_at_mid-gap_in_HSE06": [{"charge": "0", "net_spin_moment_mu_B": 1, "atoms": [{"atom": "C4", "bonds_angstrom": {"Si30": 1.839, "Si18": 1.84, "Si21": 1.845}, "bond_angles_degrees": [113.6, 115.2, 115.6], "iao_charge": -0.83, "iao_charge_in_the_clean_stack": -0.99}], "largest_move_of_a_host_atom_angstrom": {"within 5 Å": 0.15, "beyond": 0.01}, "hirshfeld_spins": {"C4": 0.6}, "hyperfine_couplings_MHz": [{"atom": "C4", "isotope": "C-13", "isotropic": 101.3, "principal_values": [36.4, 36.4, 231.0]}, {"atom": "Si21", "isotope": "Si-29", "isotropic": 32.5, "principal_values": [31.5, 31.8, 34.3]}, {"atom": "Si18", "isotope": "Si-29", "isotropic": 31.4, "principal_values": [30.0, 30.7, 33.3]}, {"atom": "Si30", "isotope": "Si-29", "isotropic": 31.4, "principal_values": [29.9, 30.9, 33.2]}], "localised_orbitals": [{"eV": 2.23, "spin": "down", "filling": 0.0, "share_on_the_near_atoms": 0.86, "largest_shares": {"C4": 0.56}}], "included_correction_for_periodic_images_eV": 0.0}], "passivated_in_HSE06": [{"charge": "0", "net_spin_moment_mu_B": 0, "atoms": [{"atom": "Br283", "bonds_angstrom": {"C4": 1.916}, "iao_charge": 0.14}, {"atom": "C4", "bonds_angstrom": {"Si18": 1.86, "Si30": 1.864, "Si21": 1.868, "Br283": 1.916}, "bond_angles_degrees": [100.3, 104.3, 106.0, 114.0, 115.0, 115.1], "iao_charge": -0.84, "iao_charge_in_the_clean_stack": -0.99}], "new_bonds_angstrom": {"C4–Br283": 1.92}, "largest_move_of_a_host_atom_angstrom": {"within 5 Å": 0.51, "beyond": 0.23}, "included_correction_for_periodic_images_eV": 0.0, "near_atoms_angstrom": {"Br283": [-0.05, -0.07, -0.95], "C4": [0.05, 0.07, 0.95], "Si18": [-0.36, -1.67, 1.44], "Si30": [-1.26, 1.32, 1.4], "Si21": [1.81, 0.6, 1.33], "C14": [-2.04, -2.17, 0.77], "O271": [-1.97, -2.29, -0.67], "C15": [-2.93, 0.83, 0.66], "C8": [3.03, -0.6, 0.55], "O282": [-1.89, 1.85, -1.76], "C1": [-0.8, 2.99, 0.74], "Si198": [-0.8, 2.9, -1.14], "O251": [0.67, 2.64, -1.74], "O273": [2.2, -1.16, -2.28], "O261": [-0.31, -2.21, -2.86], "C33": [-0.36, -1.68, 3.28], "C45": [-1.23, 1.3, 3.26], "C36": [1.79, 0.57, 3.21], "Si208": [1.03, -1.42, -3.38]}}], "charges_tried_and_not_held_with_the_passivant": {"r²SCAN": {"+2": "a hole lay in the stack's own filled states, wholly or in part", "+1": "a hole lay in the stack's own filled states, wholly or in part"}}, "binding_energy_in_a_second_code_eV": {"about": "r²SCAN single points on the same structures, against a free Br atom, with both cells in charge 0 and no correction for their images.", "VASP 6.6.1": 0.63, "our DFT code": 0.64}, "run_times": ["r²SCAN relaxation in our DFT code, 4 runs (281 to 282 atoms): 48 to 110 s each on 16 vCPUs (AMD EPYC).", "search of the defect's forms with the learned potential PET-MAD, 3 runs (281 to 282 atoms): 245 to 445 s each on 16 vCPUs (AMD EPYC).", "r²SCAN single point with a search for lower states in our DFT code, 4 runs (281 to 282 atoms): 83 to 288 s each on 16 vCPUs (AMD EPYC).", "r²SCAN rough single points on the proposed forms in our DFT code, 2 runs (281 to 282 atoms): 38 to 97 s each on 16 vCPUs (AMD EPYC, Intel Xeon 6975P-C).", "HSE06 relaxation in our DFT code (282 atoms): 221 s on 16 vCPUs (AMD EPYC).", "HSE06 single point with a search for lower states in our DFT code, 4 runs (281 to 282 atoms): 29 to 37 s each on one H200.", "HSE06 relaxation in our DFT code, 3 runs (281 atoms): 14 to 25 s each on one H200.", "HISS single point with a search for lower states in our DFT code, 4 runs (281 to 282 atoms): 48 to 66 s each on one H200.", "TASK single point with a search for lower states in our DFT code, 4 runs (281 to 282 atoms): 84 to 507 s each on 16 vCPUs (AMD EPYC).", "r²SCAN relaxation in our DFT code, 3 runs (282 atoms): 12 to 17 s each on one H100.", "relaxations with a learned potential, and not DFT, 2 runs (282 atoms): 7 to 12 s each on one shared H100.", "r²SCAN single point with a search for lower states in our DFT code (282 atoms): 12 s on one H100.", "HSE06 relaxation in our DFT code (282 atoms): 14 s on one H100.", "HSE06 single point with a search for lower states in our DFT code (282 atoms): 39 s on one H100.", "HISS single point with a search for lower states in our DFT code (282 atoms): 46 s on one H100."]}